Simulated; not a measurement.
{"formula": "Tl3YSe3", "space_group": "P2_1/m", "property": "orbital make-up of the electronic states", "method": {"name": "r²SCAN+rVV10, with Löwdin's projections of the states", "program": "our DFT code", "known_error": "In our tests on 61 crystals, our DFT code and VASP agreed within 0.05 eV on a centre and 1 point on a share nine times in ten, but another choice of orbitals often changes a share by 10 to 60% of itself, and typically moves a centre by 0.1 eV, or by 0.3 for an early metal's d and 0.7 for a metal's p."}, "notes": ["Our DFT code projects the states on free atoms' orbitals, made orthogonal by Löwdin's method, and our own script averages over energy, so counts and shares are approximate.", "A shell's centre is the mean energy of the middle 80% of its filled states, over all its element's atoms, and its marks are the means around their 10% and 90% points. Its count includes its share of the bonds, so a formally empty shell has one too.", "Energies are from the valence-band top, and states are counted down to −17 eV. A shell may have gaps between its marks, so its centre is a mean and needn't be a level. Weight in a distant band can pull a mark far out, and the centre too.", "The shares of the highest filled and the lowest empty state are means over any states that are degenerate with them. Those within 0.3 eV can differ, since a flatter band nearby can outweigh that state.", "The rest of the states lies in shells that aren't named, such as most elements' outer s, or in no orbital, as between the atoms. Most metals' empty p shells aren't projected on, so their neighbours' counts and shares take in part of that weight.", "The d shell of Y is wide enough to take in part of the neighbours' states, so its weight in the filled states can be too high.", "These states are calculated without spin–orbit coupling, which would split Se 4p and Tl 6p.", "The remaining notes are on the crystal's structure and ground state.", "Without spin–orbit coupling, a narrow gap in r²SCAN+rVV10 of a compound of Sb, Te, Hg or Tl can be too wide as well as too narrow.", "With spin–orbit coupling a gap in r²SCAN+rVV10 is usually too narrow, so it needn't be nearer the real one than the gap without."], "structure": {"cell": {"a": 8.795, "b": 4.175, "c": 12.036, "beta": 97.18}, "sites": [["Tl", "2e", 0.1012, 0.25, 0.3485], ["Tl", "2e", 0.1784, 0.25, 0.8547], ["Tl", "2e", 0.6714, 0.25, 0.8867], ["Y", "2e", 0.6093, 0.25, 0.3833], ["Se", "2e", 0.167, 0.25, 0.602], ["Se", "2e", 0.5765, 0.25, 0.1457], ["Se", "2e", 0.6164, 0.25, 0.6215]], "relaxed_in": "r²SCAN+rVV10", "starting_structure": "a calculated one from the Alexandria database"}, "values": {"filled_shells": {"Tl 6s": {"electrons_per_atom": 1.8, "centre_eV": -4.68, "lower_mark_eV": -6.2, "upper_mark_eV": -1.1}, "Tl 6p": {"electrons_per_atom": 1.1, "centre_eV": null, "lower_mark_eV": null, "upper_mark_eV": -1.0}, "Y 4d": {"electrons_per_atom": 1.8, "centre_eV": null, "lower_mark_eV": null, "upper_mark_eV": -1.1}, "Se 4p": {"electrons_per_atom": 4.6, "centre_eV": -1.99, "lower_mark_eV": -4.5, "upper_mark_eV": -0.8}}, "shares_within_0.3_eV_of_the_valence_band_top_percent": {"Se 4p": 75, "Tl 6s": 16, "Tl 6p": 6, "Y 4d": 2, "the rest": 2}, "shares_within_0.3_eV_of_the_conduction_band_bottom_percent": {"Tl 6p": 80, "Tl 6s": 4, "Se 4p": 4, "Y 4d": 1, "the rest": 10}, "shares_of_the_highest_filled_state_percent": {"Se 4p": 78, "Tl 6s": 17, "Tl 6p": 3, "Y 4d": 1, "the rest": 2}, "shares_of_the_lowest_empty_state_percent": {"Tl 6p": 83, "Tl 6s": 4, "Se 4p": 2, "the rest": 10}}, "ground_state": {"method": "r²SCAN+rVV10", "program": "our DFT code", "energy_above_hull_meV_per_atom": 8, "magnetic_order": "none"}, "notes_on_the_results": {"notes": ["Part of Tl 6p lies far down, among the s bands, which pull its lower mark down to −12.2 eV, and can pull its centre too, which comes out at −3.64 eV, so neither is given as a value.", "Part of Y 4d lies far down, among the s bands, which pull its lower mark down to −11.2 eV, and can pull its centre too, which comes out at −3.06 eV, so neither is given as a value."]}, "run_times": {"this_property": ["Our DFT code, r²SCAN+rVV10 single point with density of states (14 atoms, 54 k-points, 455-point k-mesh for the density of states): 50 s on 16 vCPUs (Intel Xeon)."]}}